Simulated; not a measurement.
{"property": "binding energies and charge levels of a defect pair", "host": "4H-SiC", "formula": "SiC", "space_group": "P6_3mc", "defect": "Al on a site of Si next to Al on a site of Si", "symbol": "Al_Si–Al_Si", "method": "The defects' values and the gaps are calculated by DFT, and not measured. The main ones are the hybrid HSE06's, with r²SCAN's beside them where those were obtained. The program is the DFT code, a plane-wave PAW code, at 420 eV, with one mean-value k-point in each supercell. In every functional the cell is held at r²SCAN's lattice, and the host's sites and the distances between them are r²SCAN's. At each charge r²SCAN relaxed many starts in the small cell (sites, bonds made or broken, spins and random moves), and the best of those in the main cell. HSE06 then relaxed the best few at the charges that might be stable, with further starts where a carrier might settle on one atom. In the main cell the lowest states' energies add r²SCAN's change from that k-point to a 2×2×2 mesh. Charged cells have Kumagai and Oba's correction (Phys. Rev. B 89, 195205), by our own code, with the static permittivity. Band edges are the perfect crystal's in the same functional, a hybrid's from a coarse mesh plus r²SCAN's change to a fine one, and they aren't shifted to the measured gap. As a check of the size, r²SCAN's lowest structures were relaxed again in the large cell. There is no spin–orbit coupling, dispersion term or vibrational energy. Each run's spin is collinear and fixed. Open shells with no net spin were tried only on dangling bonds in a covalent crystal, or where some moments had turned over by themselves. Holes on separate anions were mostly tried only with parallel spins, so their net spin is undecided.", "known_error": "Against 60 measured levels of pairs, most of them in Si and none a deep one in an oxide, this method's HSE06 missed by 0.09 eV on average and by at most 0.42, so close levels or spins may be in the wrong order, and 14 of the 60 came out metastable or at or beyond a band's edge. Against 18 measured binding energies HSE06 missed by 0.21 eV on average and by at most 0.74, nearly always binding too strongly. Other functionals' values weren't checked against measurements. Levels in wide-gap oxides and nitrides are probably less sure, since they move with the share of exact exchange. The large cell moved about 95% of r²SCAN's levels and bindings by 0.09 eV or less, though it tends to move a layered host's further. Searching 61 defects again, with three times the random moves, found a lower state in HSE06 for 5 of them, by 0.2 to 0.5 eV, and at 7 of 183 stable charges.", "definitions": "The two parts are nearest neighbours of their kinds of site, and an interstitial lies beside its partner or on an atom beside it. A binding energy is the separate parts' energy less the pair's, so it's positive where they attract. At a fixed charge the parts share it in the cheapest way that their counted states allow, which may leave a hole (h⁺) or an electron (e⁻) to the crystal. At a given Fermi level each has its own stable charge, and electrons come and go at that level. A neutral defect is the lowest of its neutral state and its charged ones with their carriers given to the crystal, at the band's edge or self-trapped. Each charge has the lowest sites, shape and spin that were found for it, so a level may join states on unlike sites. Levels are thermodynamic. Stable charges, structures and unlabelled values are HSE06's. A level at or just beyond an edge is of a localised state, and may lie inside the real gap, above all where HSE06's is too narrow. Another functional's values are for the same charges, from its own valence band, and may lie outside its own gap. They're left out where no such state was obtained in it, or its lowest isn't counted. A state isn't counted if a carrier has over 30% of its weight spread on the far half of the atoms, so shallow, hydrogen-like levels are missing, and such a donor or acceptor shows as charged across the gap. Nor is one in which the host breaks down at an extreme charge, by joining its anions with more holes than the parts bring or by further atoms leaving their sites, though most that have a milder charge's shape do count, as do most pairs with v_O at +2. Such states weren't searched in full. A state's energy is its cell's less the perfect cell's, with its electrons exchanged at the valence band's top and no reservoir for its atoms. Its nearest atoms are in Å from its middle. An atom's moment is the spin in its share of the cell, which can be a neighbour's dangling bond's. A small v is a vacancy.", "notes_with_values_in_HSE06_unless_they_name_another_method": ["Some of these results are doubtful; see the notes after them."], "band_gap_eV": {"HSE06": 3.14, "r2SCAN": 2.6}, "binding_energies": {"at_fixed_charge": [{"reaction": "Al_Si(0) + Al_Si(0) → Al_Si–Al_Si(0)", "binding_eV": {"HSE06": 0.12}}, {"reaction": "Al_Si(-1) + Al_Si(0) → Al_Si–Al_Si(-1)", "binding_eV": {"HSE06": 0.16}}, {"reaction": "Al_Si(-1) + Al_Si(-1) → Al_Si–Al_Si(-2)", "binding_eV": {"HSE06": -0.49, "r2SCAN": -0.49, "r2SCAN_in_the_large_cell": -0.47}}], "by_fermi_level_in_HSE06": [{"fermi_level": "the valence band's top", "reaction": "Al_Si(0) + Al_Si(0) → Al_Si–Al_Si(0)", "binding_eV": {"HSE06": 0.12}}, {"fermi_level": "mid-gap", "reaction": "Al_Si(-1) + Al_Si(-1) → Al_Si–Al_Si(-2)", "binding_eV": {"HSE06": -0.49}}, {"fermi_level": "the conduction band's bottom", "reaction": "Al_Si(-1) + Al_Si(-1) → Al_Si–Al_Si(-2)", "binding_eV": {"HSE06": -0.49}}], "between_neutral_defects_in_HSE06": {"binding_eV": {"HSE06": 0.12}, "with_their_carriers_in_the_crystal": []}, "further_apart_in_r2SCAN": {"charge": -2, "about": "Some pairings beyond nearest neighbours, on the nearest pair's kinds of site, each relaxed once at its spin, with no search. A negative energy means that it's bound more strongly.", "pairings": [{"sites_apart_Å": 4.36, "energy_above_the_nearest_pair_eV": {"r2SCAN": -0.19}}, {"sites_apart_Å": 4.36, "energy_above_the_nearest_pair_eV": {"r2SCAN": -0.18}}, {"sites_apart_Å": 4.36, "energy_above_the_nearest_pair_eV": {"r2SCAN": -0.17}}, {"sites_apart_Å": 4.36, "energy_above_the_nearest_pair_eV": {"r2SCAN": -0.16}}]}}, "stable_charges_in_HSE06": [0, -1, -2], "charge_transition_levels": [{"transition": "(0/-1)", "above_valence_band_eV": {"HSE06": 0.12, "r2SCAN": 0.06}, "below_conduction_band_in_HSE06_eV": 3.02}, {"transition": "(-1/-2)", "above_valence_band_eV": {"HSE06": 0.82, "r2SCAN": 0.58, "r2SCAN_in_the_large_cell": 0.53}, "below_conduction_band_in_HSE06_eV": 2.32}], "parts_alone": {"Al_Si": {"stable_charges_in_HSE06": [0, -1], "charge_transition_levels": [{"transition": "(0/-1)", "above_valence_band_eV": {"HSE06": 0.16}, "below_conduction_band_in_HSE06_eV": 2.98}]}}, "states": [{"method": "HSE06, with r²SCAN's change to the finer mesh in its energy", "charge": 2, "stable_for_fermi_levels_eV": null, "net_spin_μB": 0, "structure": "One Al lies on a 4-fold site of Si, with 4 C at 1.96 to 2.02 Å. One Al lies on a 4-fold site of Si, with 4 C at 1.95 to 2.03 Å. Those two atoms are 3.06 Å apart.", "energy_eV": {"HSE06": 201.845}, "of_which_Kumagai_Oba_correction_eV": 0.361}, {"method": "HSE06, with r²SCAN's change to the finer mesh in its energy", "charge": 0, "stable_for_fermi_levels_eV": [0.0, 0.12], "net_spin_μB": 2, "structure": "One Al lies on a 4-fold site of Si, with 4 C at 1.96 to 2.01 Å. One Al lies on a 4-fold site of Si, with 4 C at 1.95 to 2.01 Å. Those two atoms are 3.06 Å apart. Its largest moments, in μB, are 0.36 on C, 0.18 on C, 0.17 on C and 0.14 on C.", "energy_eV": {"HSE06": 201.196}, "of_which_Kumagai_Oba_correction_eV": 0, "nearest_atoms": ["Al 0.76 1.33 0.00", "Al -0.76 -1.33 0.00", "C -0.75 -1.34 1.95", "C 0.79 1.32 1.96", "C -0.83 2.26 -0.69", "C 0.89 -0.51 -0.74", "C -2.38 -0.41 -0.70", "C -0.74 -3.21 -0.69", "C 2.42 2.24 -0.69"], "next_state_found": {"method": "HSE06, with r²SCAN's change to the finer mesh in its energy", "higher_by_eV": {"HSE06": 0.07}, "net_spin_μB": 0, "structure": "One Al lies on a 4-fold site of Si, with 4 C at 1.96 to 2.02 Å. One Al lies on a 4-fold site of Si, with 4 C at 1.95 to 2.05 Å. Those two atoms are 3.04 Å apart."}}, {"method": "HSE06, with r²SCAN's change to the finer mesh in its energy", "charge": -1, "stable_for_fermi_levels_eV": [0.12, 0.82], "net_spin_μB": 1, "structure": "One Al lies on a 4-fold site of Si, with 4 C at 1.96 to 2.01 Å. One Al lies on a 4-fold site of Si, with 4 C at 1.96 to 2.01 Å. Those two atoms are 3.05 Å apart. Its largest moments, in μB, are 0.36 on C, 0.14 on C and 0.14 on C.", "energy_eV": {"HSE06": 201.314}, "of_which_Kumagai_Oba_correction_eV": 0.197, "nearest_atoms": ["Al -0.76 1.32 0.00", "Al 0.76 -1.32 0.00", "C 2.36 -0.41 -0.69", "C 0.82 2.24 -0.69", "C 0.74 -1.34 1.96", "C -0.80 1.31 1.96", "C -0.91 -0.53 -0.75", "C -2.42 2.22 -0.70", "C 0.72 -3.21 -0.70"], "next_state_found": {"method": "HSE06, with r²SCAN's change to the finer mesh in its energy", "higher_by_eV": {"HSE06": 0.05}, "net_spin_μB": 1, "structure": "One Al lies on a 4-fold site of Si, with 4 C at 1.96 to 2.01 Å. One Al lies on a 4-fold site of Si, with 4 C at 1.96 to 2.00 Å. Those two atoms are 3.06 Å apart. Its largest moments, in μB, are 0.38 on C, 0.12 on C and 0.10 on C."}}, {"method": "HSE06, with r²SCAN's change to the finer mesh in its energy", "charge": -2, "stable_for_fermi_levels_eV": [0.82, 3.14], "net_spin_μB": 0, "structure": "One Al lies on a 4-fold site of Si, with 4 C at 1.95 to 1.99 Å. One Al lies on a 4-fold site of Si, with 4 C at 1.94 to 1.99 Å. Those two atoms are 3.08 Å apart.", "energy_eV": {"HSE06": 202.134}, "of_which_Kumagai_Oba_correction_eV": 0.716, "nearest_atoms": ["Al 0.00 -0.89 -1.26", "Al 0.00 0.89 1.26", "C 0.00 -0.97 0.69", "C -1.61 1.83 0.59", "C -1.62 0.05 -1.92", "C 0.00 -2.75 -1.93", "C 1.61 1.83 0.59", "C 1.62 0.06 -1.92", "C 0.00 0.90 3.25"]}], "search": {"charges_tried": [-4, -3, -2, -1, 0, 1, 2, 3, 4], "r2SCAN_relaxations_in_the_small_cell": 375, "r2SCAN_relaxations_in_the_main_cell": 24, "HSE06_relaxations": 13}, "host_crystal": {"lattice": "relaxed in r²SCAN", "primitive_cell_Å": ["3.0775 0.0000 0.0000", "-1.5388 2.6652 0.0000", "0.0000 0.0000 10.0765"], "atoms_Å": ["Si 0.0000 0.0000 10.0762", "Si 0.0000 0.0000 5.0380", "Si 0.0000 1.7768 2.5194", "Si 1.5388 0.8884 7.5577", "C 0.0000 0.0000 1.8885", "C 0.0000 0.0000 6.9268", "C 0.0000 1.7768 4.4143", "C 1.5388 0.8884 9.4526"], "static_permittivity_in_r2SCAN_xx_yy_zz": [9.7, 9.7, 10.4], "supercells": {"small": {"atoms": 96, "nearest_image_Å": 10.7}, "main": {"atoms": 160, "nearest_image_Å": 12.3, "matrix": [[0, 4, 0], [2, -1, -1], [-5, -2, 0]], "k_point": [0.188, 0.145, 0.25]}, "large": {"atoms": 320, "nearest_image_Å": 15.9}}}, "notes_on_the_results": {"notes_with_values_in_HSE06_unless_they_name_another_method": ["Al_Si–Al_Si(0) has another spin within 0.1 eV, so its spin is undecided."]}, "run_times": ["search of many r²SCAN relaxations, four at a time, in the small cell, 11 runs (96 atoms): 312 to 913 s each on 16 vCPUs (AMD EPYC).", "r²SCAN relaxation, in the main cell, 32 runs: 22 to 86 s each on 8 vCPUs (AMD EPYC, Intel Xeon).", "HSE06 band edges, in the primitive cell (8 atoms): 8 s on 32 vCPUs (AMD EPYC).", "r²SCAN band edges, in the primitive cell, 2 runs (8 atoms): 6 to 10 s each on 32 vCPUs (AMD EPYC).", "HSE06 relaxation, in the main cell, 14 runs: 5 to 11 s each on one H100.", "r²SCAN single point, in the main cell on 2×2×2 k-points, 35 runs: 30 to 170 s each on 16 vCPUs (AMD EPYC, Intel Xeon).", "r²SCAN single point, in the main cell, 13 runs: 21 to 45 s each on 8 vCPUs (AMD EPYC, Intel Xeon).", "r²SCAN relaxation, in the large cell: 31 s on 32 vCPUs (AMD EPYC).", "r²SCAN relaxation, in the large cell, 4 runs: 4 to 7 s each on one H100."]}